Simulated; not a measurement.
{"formula": "LiTbGe", "space_group": "P-62m", "property": "dilute substitutional solute", "of": {"solute": "B", "on_the_site_of": "Ge"}, "method": {"name": "r²SCAN supercell, relaxed in a fixed cell and corrected for its strain", "program": "our DFT code", "known_error": "In pure non-magnetic metals, plain r²SCAN missed 22 measured heats of solution by 0.13 eV on average and up to 0.5, 32 changes of volume by 0.6 Å³ and up to 3.8, with transition metals' the worst, and 18 bindings with a vacancy by 0.07 eV and up to 0.2, and all three heats at saturation were 0.3 to 0.7 eV too high; no compound was checked."}, "notes": ["One atom of B took the place of one of Ge in a supercell of 54 atoms that repeats every 11.1 Å, and the atoms were relaxed in the fixed cell. Each of two unlike sites was calculated.", "An element's sites are numbered in the order in which the structure lists them.", "The remaining notes are on the crystal's structure and ground state.", "Tb is calculated as trivalent, with its 4f electrons held in the core, so their moment and levels are left out. Its PAW file is pslibrary's, regenerated with an added f projector that was set by agreement with VASP."], "caution": "Some of these results are doubtful; see the notes after them.", "values": {"replaces": "Ge", "site": ["Ge", "2c", "1/3", "2/3", 0], "heat_of_solution_from_its_element_eV": 0.46, "chemical_potential_of_the_replaced_atom_for_that_heat_from_its_element_eV": -2.46, "heat_of_solution_at_saturation_eV": 1.4, "change_of_volume_Å3_per_solute_atom": -13.2}, "structure": {"cell": {"a": 7.089, "c": 4.245}, "sites": [["Li", "3f", 0.2328, 0, 0], ["Tb", "3g", 0.5782, 0, 0.5], ["Ge", "1b", 0, 0, 0.5], ["Ge", "2c", "1/3", "2/3", 0]], "relaxed_in": "r²SCAN", "starting_structure": "a calculated one from the Materials Project"}, "ground_state": {"method": "r²SCAN", "program": "our DFT code", "energy_above_hull_meV_per_atom": 0, "magnetic_order_without_4f_moments": "none"}, "notes_on_the_results": {"notes": ["Its heat of solution on Ge2 is 0.46 eV, counted from α-rhombohedral B (space group R-3m). That is for the growth of the host that favours the solute most, with a chemical potential, counted from the element at 0 K, of −2.46 eV for Ge, in equilibrium with elemental Li and elemental Tb. The heat would be 0.58 eV on Ge1. At saturation the heat on Ge2 is 1.40 eV, with chemical potentials, counted from the elements at 0 K, of −0.95 eV for B and −2.46 eV for Ge, in equilibrium with elemental Li, elemental Tb and solid Tb₂B₅ (structure by analogy). That heat depends on how stable solid Tb₂B₅ really is, for which only a predicted structure was used. The higher the heat at saturation, the less dissolves there. The other elements' sites weren't calculated, and may be cheaper.", "With the B on Ge2, relaxing moves the nearest atoms: 3 Li by 0.01 Å inwards; 6 Tb by 0.14 Å inwards. The B stays on the site, and as nearest neighbours has 3 Li at 2.78 Å and 6 Tb at 2.86 Å. By the cell's stress and the host's bulk modulus, each atom of B would shrink the crystal by 13.2 Å³, or 64% of a mean atom's volume. For the fixed cell's strain, 0.02 eV has been taken off its energy there. For a large misfit, larger cells changed the heats by up to 0.2 eV in our three tests, and may change them by more. This state has no moments, and no run started with one on the solute.", "On Ge1 the B would change the volume by −10.1 Å³, and has 6 Li at 2.63 Å and 3 Tb at 2.77 Å.", "No site between the atoms was calculated, and B usually prefers one in a metal. Each cell was relaxed again after the B had been pushed 0.3 Å off its place, so that no symmetry could hold it. That gained no more than 0.02 eV. A lower form may still have been missed. Zero-point motion and the entropy of vibrations are left out. The 4f electrons of Tb are held in the core, so their moments are left out, and their number can't change.", "Only the neutral solute was calculated. The host's bands only touch or overlap slightly, so the real crystal may have a gap, and a charged solute may then cost less.", "The remaining notes are on the crystal's structure and ground state.", "The ground state's bands, in r²SCAN, touch or overlap only slightly, and that functional can close a real gap."]}, "run_times": {"this_property": ["Choice of a supercell: 2 s on 16 vCPUs (Intel Xeon).", "Our DFT code, r²SCAN single point, 5 runs: from 52 s (9 atoms, 1,050 k-points) to 1.7 min (54 atoms, 175 k-points) on 16 vCPUs (Intel Xeon), summing to 6.1 min.", "Our DFT code, r²SCAN relaxation in a fixed cell, 6 runs (54 atoms, 3×3×3 k-mesh): from 39 s (4 steps) to 3.0 min (5 steps) on 16 vCPUs (Intel Xeon), summing to 8.3 min.", "Together these used 3.9 vCPU-hours.", "Its runs, timed or not, include those on the perfect crystal, but not any shared ones behind its elements' energies and its competing phases."]}}